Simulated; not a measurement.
{"formula": "C3H5N5", "space_group": "P2_1/c", "property": "orbital make-up of the electronic states", "method": {"name": "r²SCAN+rVV10, with Löwdin's projections of the states", "program": "our DFT code", "known_error": "In our tests on 61 crystals, our DFT code and VASP agreed within 0.05 eV on a centre and 1 point on a share nine times in ten, but another choice of orbitals often changes a share by 10 to 60% of itself, and typically moves a centre by 0.1 eV, or by 0.3 for an early metal's d and 0.7 for a metal's p."}, "notes": ["Our DFT code projects the states on free atoms' orbitals, made orthogonal by Löwdin's method, and our own script averages over energy, so counts and shares are approximate.", "A shell's centre is the mean energy of the middle 80% of its filled states, over all its element's atoms, and its marks are the means around their 10% and 90% points. Its count includes its share of the bonds, so a formally empty shell has one too.", "Energies are from the valence-band top, and states are counted down to −12 eV. A shell may have gaps between its marks, so its centre is a mean and needn't be a level. Weight in a distant band can pull a mark far out, and the centre too.", "The shares of the highest filled and the lowest empty state are means over any states that are degenerate with them. Those within 0.3 eV can differ, since a flatter band nearby can outweigh that state.", "The rest of the states lies in shells that aren't named, such as most elements' outer s, or in no orbital, as between the atoms.", "The remaining notes are on the crystal's structure and ground state.", "In a crystal of molecules, the gap in r²SCAN+rVV10 was typically 35 to 45% narrower than by G₀W₀ in our tests."], "caution": "Some of these results are doubtful; see the notes after them.", "structure": {"cell": {"a": 7.07, "b": 6.71, "c": 10.103, "beta": 111.02}, "sites": [["C", "4e", 0.1444, 0.1107, 0.337], ["C", "4e", 0.2457, 0.1992, 0.9206], ["C", "4e", 0.3333, 0.0384, 0.5731], ["H", "4e", -0.018, 0.1284, 0.2826], ["H", "4e", 0.1328, 0.1048, 0.9401], ["H", "4e", 0.2134, 0.0602, 0.2619], ["H", "4e", 0.3243, 0.1135, 0.8644], ["H", "4e", 0.4548, 0.1849, 0.1432], ["N", "4e", 0.1542, 0.7223, 0.9714], ["N", "4e", 0.1915, 0.5299, 0.9543], ["N", "4e", 0.2662, 0.7345, 0.6004], ["N", "4e", 0.3819, 0.6061, 0.1691], ["N", "4e", 0.3919, 0.2245, 0.5566]], "relaxed_in": "r²SCAN+rVV10", "starting_structure": "a measured one from the Crystallography Open Database"}, "values": {"filled_shells": {"C 2p": {"electrons_per_atom": 2.6, "centre_eV": -5.83, "lower_mark_eV": -9.8, "upper_mark_eV": -3.0}, "H 1s": {"electrons_per_atom": 0.7, "centre_eV": -6.2, "lower_mark_eV": -11.0, "upper_mark_eV": -2.3}, "N 2p": {"electrons_per_atom": 3.3, "centre_eV": -4.8, "lower_mark_eV": -10.3, "upper_mark_eV": -1.0}}, "shares_within_0.3_eV_of_the_valence_band_top_percent": {"N 2p": 83, "H 1s": 8, "C 2p": 6, "the rest": 3}, "shares_within_0.3_eV_of_the_conduction_band_bottom_percent": {"N 2p": 88, "H 1s": 4, "C 2p": 3, "the rest": 5}, "shares_of_the_highest_filled_state_percent": {"N 2p": 83, "H 1s": 8, "C 2p": 7, "the rest": 3}, "shares_of_the_lowest_empty_state_percent": {"N 2p": 86, "H 1s": 5, "C 2p": 3, "the rest": 5}}, "ground_state": {"method": "r²SCAN+rVV10", "program": "our DFT code", "energy_above_hull_meV_per_atom": 299, "magnetic_order": "none"}, "notes_on_the_results": {"notes": ["What a shell has below the lowest energy that is counted, as in the 2s bands of N, O and F, is left out, so its count can be short. That limit may run through a band here, so the marks and centres of H 1s and N 2p may depend on it.", "The remaining notes are on the crystal's structure and ground state.", "Its volume ends 8% smaller than in the measured structure from which it began. The calculation leaves out thermal and zero-point expansion.", "Another structure of this formula, a measured one (COD 2214190) in space group P2_1/c too, made of separate C₃H₅N₅ molecules whose atoms are bonded differently, lies 251 meV per atom below the crystal."]}, "run_times": {"this_property": ["Our DFT code, r²SCAN+rVV10 single point with density of states (52 atoms, 48 k-points, 486-point k-mesh for the density of states): 67 s on 16 vCPUs (AMD EPYC)."]}}